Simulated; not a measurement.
{"formula": "C20H34N4O18U2", "space_group": "P-1", "property": "effective masses", "method": {"name": "r²SCAN+rVV10 without spin–orbit coupling or phonons, as the bare bands' conductivity masses, averaged over each edge's carriers at 300 K", "program": "The DFT code and BoltzTraP2 26.3.1"}, "notes": ["A carrier's mass is the harmonic mean over directions.", "The distance to the next band is the least at one k-point, among the states within 0.1 eV of the edge.", "A density-of-states mass gives the effective density of states at 300 K, and can lie under the conductivity mass where a band isn't parabolic.", "Values are capped at 50 mₑ. A heavier mass is only rough, and the interpolation's noise can make it far too light.", "In reality an actinide's 5f bands are much changed by spin–orbit coupling and by correlation, which are left out, so the figures for any edge that is made of them are only a rough guide.", "Coordinates of k are in the reciprocal axes of the conventional cell.", "The remaining notes are on the crystal's structure and ground state.", "The gap in r²SCAN+rVV10 is typically 20 to 30% too narrow, by our tests.", "With spin–orbit coupling a gap in r²SCAN+rVV10 is usually too narrow, so it needn't be nearer the real one than the gap without."], "caution": "Some of these results are doubtful; see the notes after them.", "values": {"electron_mass_mₑ": "over 50", "electron_masses_by_direction_mₑ": {"at 6° from [10−1]": "over 50", "at 14° from b": "over 50", "at 17° from [1−11]": "over 50"}, "electron_mass_within_layers_mₑ": "over 50", "electron_density_of_states_mass_mₑ": 24, "effective_density_of_conduction_states_at_300_K_per_cm3": 2.9e+21, "conduction_bottom_at": "zone-boundary point k = (0, 0.5, 0)", "distance_to_the_next_conduction_band_eV": 0.04, "hole_mass_mₑ": "over 50", "hole_masses_by_direction_mₑ": {"at 16° from the normal to the ac plane": 36, "at 16° from c": "over 50", "at 4° from the normal to the bc plane": "over 50"}, "hole_mass_within_layers_mₑ": "over 50", "hole_density_of_states_mass_mₑ": 13, "effective_density_of_valence_states_at_300_K_per_cm3": 1.2e+21, "valence_top_at": "zone-boundary point k = (0.5, 0.5, 0.5)", "distance_to_the_next_valence_band_eV": 0.07}, "structure": {"cell": {"a": 8.542, "b": 8.451, "c": 10.515, "alpha": 72.65, "beta": 77.18, "gamma": 81.11}, "sites": [["N", "2i", 0.071, 0.1543, 0.1467], ["N", "2i", 0.2129, 0.0063, 0.7588], ["H", "2i", 0.0245, 0.1177, 0.3583], ["H", "2i", 0.0536, 0.2404, 0.8801], ["H", "2i", 0.0757, 0.6244, 0.8264], ["H", "2i", 0.0697, 0.6405, 0.5015], ["H", "2i", 0.1015, 0.0642, 0.7388], ["H", "2i", 0.1059, 0.7017, 0.9569], ["H", "2i", 0.1508, 0.9408, 0.972], ["H", "2i", 0.1961, 0.3599, 0.0224], ["H", "2i", 0.2009, 0.2111, 0.2768], ["H", "2i", 0.2137, 0.8387, 0.6504], ["H", "2i", 0.2527, 0.2893, 0.8164], ["H", "2i", 0.2308, 0.7117, 0.4921], ["H", "2i", 0.3122, 0.1658, 0.0552], ["H", "2i", 0.3354, 0.7679, 0.7746], ["H", "2i", 0.3522, -0.0143, 0.905], ["H", "2i", 0.4037, 0.165, 0.6789], ["H", "2i", 0.4146, 0.0062, 0.5994], ["U", "2i", 0.3164, 0.5627, 0.2821], ["C", "2i", 0.0809, 0.7396, 0.8539], ["C", "2i", 0.1267, 0.1175, 0.2747], ["C", "2i", 0.1774, 0.2042, 0.8977], ["C", "2i", 0.1952, 0.2263, 0.0321], ["C", "2i", 0.2186, 0.9476, 0.3166], ["C", "2i", 0.2182, 0.8294, 0.755], ["C", "2i", 0.2274, 0.0257, 0.8926], ["C", "2i", 0.2452, 0.2185, 0.5378], ["C", "2i", 0.3326, 0.0962, 0.6435], ["C", "2i", 0.4871, 0.5932, 0.9656], ["O", "2i", 0.0957, 0.2322, 0.5608], ["O", "2i", 0.1293, 0.5285, 0.2513], ["O", "2i", 0.1856, 0.6063, 0.5004], ["O", "2i", 0.2352, 0.8494, 0.2417], ["O", "2i", 0.2678, 0.911, 0.4261], ["O", "2i", 0.3383, 0.2988, 0.435], ["O", "2i", 0.408, 0.6823, 0.0385], ["O", "2i", 0.453, 0.3596, 0.1579], ["O", "2i", 0.4948, 0.4016, 0.6915]], "relaxed_in": "r²SCAN+rVV10", "starting_structure": "a measured one from the Crystallography Open Database"}, "ground_state": {"method": "r²SCAN+rVV10", "program": "dft", "energy_above_hull_meV_per_atom": 159, "magnetic_order": "none"}, "notes_on_the_results": {"notes": ["The conduction band comes within 0.02 eV of its bottom at the zone-boundary point k = (0.5, 0.5, 0.5) too.", "Electrons, whose edge lies at the zone-boundary point k = (0, 0.5, 0): 270 mₑ at 6° from [10−1], 1200 at 14° from b and 4100 at 17° from [1−11], with a harmonic mean of 630. Within the layers the mass runs from 270 mₑ along [10−1] to 2100 at 26° from [1−11], with a harmonic mean of 480. Their band comes within 0.02 eV of that edge at the zone-boundary point k = (0.5, 0.5, 0.5), where the gap counts as direct. Their density-of-states mass, with all bands and valleys, is 23.9 mₑ. At the edge's own wavevector, the next band lies 0.06 eV higher. Among the states within 0.1 eV of the edge, that vertical distance falls to about 0.04 eV.", "Holes, whose edge lies at the zone-boundary point k = (0.5, 0.5, 0.5): 35.8 mₑ at 16° from the normal to the ac plane, 69 at 16° from c and 550 at 4° from the normal to the bc plane, with a harmonic mean of 68. Within the layers the mass runs from 39.4 mₑ at 12° from [01−1] to 180 at 22° from [10−1], with a harmonic mean of 65, or 44.1 with the heavier counted as 50. Their density-of-states mass, with all bands and valleys, is 13.4 mₑ. At the edge's own wavevector, the next band lies 0.14 eV lower. Among the states within 0.1 eV of the edge, that vertical distance falls to about 0.07 eV.", "The gap of these bands, 1.43 eV, is well under HSE06's with spin–orbit coupling, 2.85, so their edges may be other states than the real ones, or have other shapes.", "The remaining notes are on the crystal's structure and ground state.", "The ground state's band edges weren't searched for again with spin–orbit coupling, so its gap with that may be too wide."], "on_the_method": {"known_error": "We have no test on bands as narrow as its electrons' and holes', whose masses depend strongly on the functional, and whose real carriers often hop as small polarons."}}, "run_times": {"this_property": ["r²SCAN+rVV10 single point with band energies, 4 runs (78 atoms, 18 k-points): from 25 s (bands at 42 k-points) to 1.7 min (bands at 320 k-points) on 16 vCPUs (AMD EPYC), summing to 4.2 min.", "BoltzTraP2, band interpolation and Boltzmann transport (78 atoms, 10 bands, 42 irreducible k-points): 3 s on 4 vCPUs (AMD EPYC).", "Together these used 67 vCPU-minutes."]}}